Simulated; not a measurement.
{"formula": "NiBi", "space_group": "Cmcm", "property": "dilute substitutional solute", "of": {"solute": "P"}, "method": {"name": "r²SCAN supercell, relaxed in a fixed cell and corrected for its strain", "program": "dft", "known_error": "In pure non-magnetic metals, plain r²SCAN missed 22 measured heats of solution by 0.13 eV on average and up to 0.5, 32 changes of volume by 0.6 Å³ and up to 3.8, with transition metals' the worst, and 18 bindings with a vacancy by 0.07 eV and up to 0.2, and all three heats at saturation were 0.3 to 0.7 eV too high; no compound was checked."}, "notes": ["One atom of P took the place of one of Bi or Ni in a supercell of 48 atoms that repeats every 10.0 Å, and the atoms were relaxed in the fixed cell. Each of two unlike sites was calculated.", "The values leave out spin–orbit coupling."], "caution": "The crystal's structure or ground state is in some doubt; see the notes after the results.", "structure": {"cell": {"a": 3.721, "b": 10, "c": 4.016}, "sites": [["Ni", "4c", 0, 0.0758, 0.25], ["Bi", "4c", 0, 0.3611, 0.25]], "relaxed_in": "r²SCAN", "starting_structure": "a calculated one from the Materials Cloud three-dimensional crystals database, as copied in the data set Massive Atomic Diversity"}, "values": {"replaces": "Bi", "heat_of_solution_from_its_element_eV": -0.64, "chemical_potential_of_the_replaced_atom_for_that_heat_from_its_element_eV": 0.0, "heat_of_solution_at_saturation_eV": 1.12, "change_of_volume_Å3_per_solute_atom": -2.9}, "ground_state": {"method": "r²SCAN", "program": "dft", "energy_above_hull_meV_per_atom": 139, "magnetic_order": "none"}, "notes_on_the_results": {"notes": ["Its heat of solution on Bi is −0.64 eV, counted from black P (space group Cmce; measured enthalpies usually start from red P or else from white P, which lies higher), so dissolving it gives off heat. By these energies the host lies above a mixture of other phases, and so can't grow in equilibrium. The conditions that those would set stand in for its growth, with a chemical potential, counted from the element at 0 K, of 0.00 eV for Bi. The heat would be 0.09 eV on Ni. At saturation the heat on Bi is 1.12 eV, with chemical potentials, counted from the elements at 0 K, of −1.75 eV for P and 0.00 eV for Bi, in equilibrium with elemental Bi, elemental Ni and solid Ni₃P from the Materials Project. The higher the heat at saturation, the less dissolves. The host lies 139 meV per atom above its competing phases of other formulas, and is taken as level with them for the chemical potentials, which is a convention: setting them by the host and some of those phases could move a heat by many times that much.", "With the P on Bi, relaxing moves the nearest atoms: 7 Ni by between 0.51 Å inwards and 0.26 Å outwards. The P ends 0.56 Å off the site, and as nearest neighbours has 6 Ni at 2.24 to 2.26 Å. By the cell's stress and the host's bulk modulus, each atom of P would shrink the crystal by 2.9 Å³, or 15% of a mean atom's volume. This state has no moments, and no run started with one on the solute.", "On Ni the P would change the volume by +13.9 Å³, and has 2 Ni at 2.15 Å and 7 Bi at 2.84 to 3.19 Å.", "No site between the atoms was calculated. Each cell was relaxed again after the P had been pushed 0.3 Å off its place, so that no symmetry could hold it. That gained no more than 0.02 eV. A lower form may still have been missed. Zero-point motion and the entropy of vibrations are left out.", "The remaining notes are on the crystal's structure and ground state.", "Another structure of this formula, one from the Materials Project in space group P6_3/mmc, lies 115 meV per atom below the crystal."]}, "run_times": {"this_property": ["Choice of a supercell: 3 s on 16 vCPUs (Intel Xeon).", "r²SCAN single point, 3 runs (4 atoms, 2,304 k-points): 29 to 30 s each on 4 vCPUs (Intel Xeon), summing to 88 s.", "r²SCAN single point, 4 runs (48 atoms): from 73 s (192 k-points) to 3.8 min (3×3×3 k-mesh, spin-polarised) on 16 vCPUs, summing to 8.5 min.", "r²SCAN relaxation in a fixed cell, 6 runs (48 atoms, 3×3×3 k-mesh): from 45 s (4 steps) to 3.1 min (8 steps) on 16 vCPUs, summing to 8.9 min.", "Together these used 4.8 vCPU-hours.", "Its runs, timed or not, include those on the perfect crystal, but not any shared ones behind its elements' energies and its competing phases."]}}